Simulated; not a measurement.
{"step": "Ta(CH3O)4(NH)* → Ta(CH3O)3(NH)* + CH3O*", "face": "ε-TaN(10-11)", "about": "Part of a network of reactions for the thermal atomic layer deposition of TaN on itself. The slab was cut from the crystal at rev-vdW-DF2's lattice (a = 5.210, c = 2.913 Å), and is 9.2 Å thick, with its lowest 58% of atoms held and N outermost. In rev-vdW-DF2 it had the lowest surface energy of 12 endings with the film's own formula, of 4 low-index faces that aren't polar, each in its smallest cell. In rev-vdW-DF2's tests of this slab with Cl, CO and an adatom, a finer k-mesh than the energies' moved an energy of adsorption by up to 0.02 eV (0.7%), a wider cell (where the site was the same) by 0.006 eV (0.3%), and more held layers by 0.03 eV (1.1%), where the percentages are of those energies' mean size. Vibrations are taken on a rigid slab, so by the reduced mass the stretch of a bond to one of its N, other than H's, can be a quarter or more too low. The film is taken to be this form of the crystal, though it may grow in another, or be amorphous.", "method": "Plane-wave PAW DFT in our DFT code. rev-vdW-DF2 made the structures and vibrations, from starts that learned potentials proposed, and r²SCAN+rVV10, optB88-vdW and RPBE are single points on those structures. optB88-vdW is close kin to rev-vdW-DF2, so their agreement shows little, and RPBE has no dispersion, so it binds large fragments too weakly. A star marks what is adsorbed. Each fragment is alone in its cell on a clean face, where a film that grows is crowded and rough. Energies are electronic, with no zero-point energy unless they say so. The slab is Ta84N84, with its lowest 98 atoms held, in a cell of 1.96 nm² by 27.5 Å, with a dipole correction. Its k-mesh is 2×2 shifted for structures and 2×2 shifted for energies, which are extrapolated from a Gaussian smearing of 0.2 eV. Each energy had a search for lower electronic states. rev-vdW-DF2's also tested for a magnet, and the other methods have spin only where it found one. Wavenumbers are with the slab held still, so by the reduced mass the stretch of a bond to one of its atoms is too low, by up to about half where that atom is much the lighter. Reactants and products are each at their lowest found, and apart, from runs that aren't among those timed here. Atoms count as bonded within 1.22 times the sum of their covalent radii plus 0.1 Å, and hollows of different stacking aren't told apart.", "search": "The learned potential PET-MAD began 18 scans and 40 guesses with the bonds half made, and refined the lowest, which it also tried at 24 other places. Another learned potential climbed from 32 copies of the lowest tops. DFT tried 3 of the lowest paths, and a lower one may exist. Moves between sites and conformers are taken to be faster than the step. One calculator jumped between all these structures, which is the likely cause of any warning on its trajectory's energy.", "known_errors": ["Against 15 barriers of small molecules on Ru, Rh, Ir and NiAl, derived from measurements (three are those of functionals that match molecular beams, one of them RPBE), the mean absolute error was 0.41 eV (46% of the mean size) in rev-vdW-DF2, 0.50 (55%) in r²SCAN+rVV10, 0.35 (39%) in optB88-vdW and 0.16 (18%) in RPBE. On average rev-vdW-DF2 put the 7 from the gas 0.56 eV (77%) too low, the 5 splittings on the surface 0.29 eV (31%) too low and the 3 recombinations 0.28 eV (22%) too high. In rev-vdW-DF2, 29 differences between them of over 0.2 eV (0.87 on average) were 58% off, and 86% had the right sign. So rev-vdW-DF2 missed our pass mark (0.2 eV and 25%, with differences under 50% off and 85% right in sign). RPBE met it. Trends between faces are barely tested. No measured case had a halogen, a precursor or a large ligand, or was on Mo or a silicide.", "In all 26 whole reactions that were checked against tabulated enthalpies (of metal halides, carbonyls and RuO₄), all four methods put the way from the gaseous precursor to the film too far uphill, by a mean 1.6 to 1.9 eV a molecule (47% to 57% of the mean size). Their spread doesn't show this error, and how it's shared among the steps is unknown.", "A random 162 steps were searched again on PET-MAD alone, about three times as hard and from another seed. In rev-vdW-DF2 its top was over 0.1 eV lower (about 14% of a typical barrier) in 24, and that much higher in 11. Only 10 of the lower ones were converged saddles that lead to the products, and those were at most 0.5 eV lower.", "As a test of the program alone, VASP made r²SCAN+rVV10 single points on the same structures for 1099 steps of smaller fragments without spin. Its barriers differed from our DFT code's by a mean 0.004 eV (0.6% of their mean size), and by at most 0.03."], "outcome": "The top is a saddle that was converged on DFT's forces, with a negative curvature along its mode. DFT relaxations from its two sides gave the structures before and after it. Those could stop at 0.05 eV/Å, so either may be a shelf and no true minimum.", "top_above_the_reactants_eV": {"rev-vdW-DF2": 0.13, "r²SCAN+rVV10": 0.15, "optB88-vdW": 0.12, "RPBE": 0.03, "range": "0.12 eV, 112% of their mean size (0.03 eV without RPBE)"}, "reaction_energy_eV": {"rev-vdW-DF2": -1.16, "r²SCAN+rVV10": -1.18, "optB88-vdW": -1.15, "RPBE": -1.26, "range": "0.11 eV, 9% of their mean size (0.03 eV without RPBE)", "signs": "agree"}, "rates": {"about": "By transition-state theory, at kT/h over the highest in free energy of the top and the two sides, with no tunnelling, diffusion or count of equivalent paths. Where two fragments meet, a constant is per site, and is to be multiplied by both coverages. The adsorbate's atoms vibrate harmonically on a rigid slab, with imaginary modes and those under 50 cm⁻¹ raised to that, which understates the entropy of what is loosely bound.", "°C": [200, 300, 400], "forward": {"rev-vdW-DF2_zero_point_change_to_the_top_eV": -0.04, "rev-vdW-DF2_prefactor_over_the_top_at_300_°C_per_s": "1.6e+13", "log10_rate_constant_per_s": {"rev-vdW-DF2": [12.3, 12.5, 12.6], "r²SCAN+rVV10": [12.0, 12.2, 12.4], "optB88-vdW": [12.3, 12.5, 12.6], "RPBE": [13.0, 13.1, 13.1], "range": [1.0, 0.9, 0.7], "range_without_RPBE": [0.3, 0.3, 0.2]}}, "backward": {"rev-vdW-DF2_zero_point_change_to_the_top_eV": -0.04, "rev-vdW-DF2_prefactor_over_the_top_at_300_°C_per_s": "3.4e+12", "log10_rate_constant_per_s": {"rev-vdW-DF2": [-0.8, 1.5, 3.2], "r²SCAN+rVV10": [-1.3, 1.1, 2.8], "optB88-vdW": [-0.7, 1.7, 3.3], "RPBE": [-1.2, 1.2, 2.9], "range": [0.6, 0.6, 0.5], "range_without_RPBE": [0.6, 0.6, 0.5]}}}, "in_rev-vdW-DF2": {"apart": {"Ta(CH3O)4(NH)*": "Ta to 2 N and 4 Ta; O to 1 Ta (×3); N to 2 Ta", "Ta(CH3O)3(NH)*": "Ta to 2 N and 4 Ta; O to 1 Ta (×2); N to 2 Ta", "CH3O*": "O to 2 Ta"}, "along_the_path": {"before": {"eV_against_the_top_on_the_structures_mesh": -0.13, "parting_Ta1–O11_Å": 2.24, "bonded": "Ta to 2 N and 4 Ta; O to 1 Ta (×3); N to 2 Ta"}, "top": {"eV_against_the_top_on_the_structures_mesh": 0.0, "parting_Ta1–O11_Å": 2.65, "bonded": "Ta to 2 N and 4 Ta; O to 1 Ta (×3); N to 2 Ta"}, "after": {"eV_against_the_top_on_the_structures_mesh": -0.07, "parting_Ta1–O11_Å": 3.21, "bonded": "Ta to 2 N and 4 Ta; O to 1 Ta (×3); H to 1 Ta; N to 2 Ta"}}, "at_the_top": {"bonds_to_the_slab_Å": {"Ta1–N(s)": [2.09, 2.16], "Ta1–Ta(s)": [2.85, 3.23, 3.3, 3.35], "O6–Ta(s)": [2.05], "O11–Ta(s)": [2.04], "O21–Ta(s)": [2.24], "N22–Ta(s)": [2.16, 2.22]}, "own_bonds_Å": {"Ta1–O6": 2.15, "C2–O6": 1.44, "C7–O11": 1.4, "Ta1–O16": 1.9, "C12–O16": 1.4, "Ta1–O21": 2.09, "C17–O21": 1.43, "Ta1–N22": 2.17}, "bader_charge_e": -0.92, "bader_charges_e": {"Ta1": 2.58, "C2": 0.47, "O6": -1.17, "C7": 0.54, "O11": -1.15, "C12": 0.54, "O16": -1.13, "C17": 0.49, "O21": -1.16, "N22": -1.41}, "work_function_eV": {"clean": 4.27, "with_it": 3.58}, "d_band_centre_of_the_bonded_atoms_when_clean_eV": 0.92, "largest_move_of_a_slab_atom_Å": 0.16, "wavenumbers_cm-1": "50i 52 55 82 96 100 104 113 133 138 157 160 170 184 187 204 215 218 252 273 284 312 344 404 427 428 440 461 495 528 592 876 994 1014 1038 1103 1121 1122 1125 1132 1135 1141 1146 1152 1369 1406 1407 1411 1421 1421 1428 1431 1432 1438 1441 1444 2697 2902 2910 2916 2933 2959 2970 2971 2987 2992 3007 3024 3257", "structure_Å": "Ta1 0.00 0.00 1.17; C2 1.71 2.24 2.65; H3 1.57 1.61 3.53; H4 2.71 2.69 2.66; H5 0.95 3.04 2.63; O6 1.58 1.43 1.47; C7 3.54 -0.97 2.05; H8 4.36 -1.66 1.72; H9 3.93 0.06 2.00; H10 3.32 -1.23 3.10; O11 2.39 -1.14 1.26; C12 0.25 -1.66 3.90; H13 0.84 -2.47 3.44; H14 -0.70 -2.07 4.28; H15 0.82 -1.24 4.75; O16 0.00 -0.67 2.94; C17 -1.88 2.10 2.46; H18 -2.26 3.13 2.37; H19 -1.34 1.99 3.42; H20 -2.74 1.41 2.45; O21 -0.99 1.83 1.39; N22 -2.05 -0.53 0.66; H23 -2.23 -1.46 1.06; Ta(s) -1.09 -0.97 -1.29; Ta(s) 2.23 -1.51 -0.74; Ta(s) -1.46 2.33 -0.75; N(s) 0.03 0.86 -0.82; Ta(s) 1.97 1.96 -0.47; N(s) 0.30 -1.78 0.12; Ta(s) -3.77 0.09 -0.48"}}, "notes": ["Whatever has over nine atoms other than H is in a wider cell than the rest. Each energy is taken against its own cell's clean slab."], "run_times": ["a search for a fragment's poses with the learned potential PET-MAD (191 atoms): 2,889 s on 16 vCPUs (AMD EPYC).", "a search for a step's saddles with the learned potential PET-MAD (191 atoms): 2,441 s on 16 vCPUs (AMD EPYC).", "rev-vdW-DF2 search for a saddle and its ends in our DFT code, with the learned potential PET-MAD choosing the steps, 2 runs (191 atoms): 6,865 to 7,226 s each on 16 vCPUs (Intel Xeon).", "rev-vdW-DF2 relaxation of a slab in our DFT code (168 atoms): 202 s on 16 vCPUs (Intel Xeon).", "a run of our DFT code that needed more memory, 2 runs (168 to 191 atoms): 312 to 1,376 s each on 16 vCPUs (AMD EPYC, Intel Xeon).", "rev-vdW-DF2 single point on a slab in our DFT code, with a search for lower electronic states, 2 runs (168 to 191 atoms): 804 to 890 s each on 32 vCPUs (AMD EPYC).", "r²SCAN+rVV10 single point on a slab in our DFT code, with a search for lower electronic states, 2 runs (168 to 191 atoms): 516 to 1,000 s each on 16 vCPUs (AMD EPYC, Intel Xeon).", "optB88-vdW single point on a slab in our DFT code, with a search for lower electronic states, 2 runs (168 to 191 atoms): 242 to 496 s each on 16 vCPUs (AMD EPYC, Intel Xeon).", "RPBE single point on a slab in our DFT code, with a search for lower electronic states, 2 runs (168 to 191 atoms): 333 to 431 s each on 16 vCPUs (Intel Xeon).", "rev-vdW-DF2 single point on a slab in our DFT code, with a search for lower electronic states (168 atoms): 192 s on 16 vCPUs (AMD EPYC).", "searches for saddles and their ends with a learned potential, and not DFT (191 atoms): 35 s on one shared H100.", "rev-vdW-DF2 force constants of an adsorbate by finite differences in our DFT code, 4 runs (191 atoms): 2,874 to 4,379 s each on 16 vCPUs (AMD EPYC, Intel Xeon)."]}